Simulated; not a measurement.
{"step": "Ru(PF3)5* → Ru(PF3)4* + PF3*", "covered_by": "NH*, 9 in the cell, or 5.7 a nm²", "face": "Ru(0001)", "about": "Part of a network of reactions for the thermal atomic layer deposition of Ru on itself. The slab was cut from the crystal at rev-vdW-DF2's lattice (a = 2.711, c = 4.276 Å), and is 6.4 Å thick, with its lowest 50% of atoms held. In rev-vdW-DF2's tests of this slab with Cl, CO and an adatom, a finer k-mesh than the energies' moved an energy of adsorption by up to 0.01 eV (0.5%), a wider cell (where the site was the same) by 0.01 eV (0.6%), and more held layers by 0.07 eV (3.3%), where the percentages are of those energies' mean size.", "method": "Plane-wave PAW DFT in our DFT code. rev-vdW-DF2 made the structures and vibrations, from starts that learned potentials proposed, and r²SCAN+rVV10, optB88-vdW and RPBE are single points on those structures. optB88-vdW is close kin to rev-vdW-DF2, so their agreement shows little. RPBE has no dispersion, so it binds large fragments too weakly, to the slab and to each other. A star marks what is adsorbed. Energies are electronic, with no zero-point energy unless they say so. PET-MAD ran with D3 dispersion. The slab is Ru100, with its lowest 50 atoms held, in a cell of 1.59 nm² by 27.5 Å, with a dipole correction. Its k-mesh is 2×2 shifted for structures and 3×3 shifted for energies, which are extrapolated from a Gaussian smearing of 0.2 eV. Each energy had a search for lower electronic states. rev-vdW-DF2's also tested for a magnet, and the other methods have spin only where it found one. In a bond or a structure the slab's atoms are marked (s) and the layer's (l), and z is from the slab's highest atom under the layer alone. Atoms count as bonded within 1.22 times the sum of their covalent radii plus 0.1 Å, and hollows of different stacking aren't told apart. Wavenumbers are with the slab held still, so by the reduced mass the stretch of a bond to one of its atoms is too low, by up to about half where that atom is much the lighter. The layer is held still too, so the stretch of a heavy atom's bond to one of its light atoms can be several times too low. The layer's copies are spectators, and whatever the equation names is added to them. Every structure has that same count, which stay whole on the slab but are arranged anew, and its energy is taken against the layer alone, as its own search arranged it, which needn't be the lowest way. What is added can squeeze the spectators into the rest of a small cell, which can cost more than on a wide face at this coverage. Only a metal atom that is added, bare or in a complex, may bond to spectators, and not if one of its ligands is their like. Any other bond to one counts as another species, and so as another step. Whether such a layer would form, or last at a process's temperature, isn't tested here. Each reactant and product is at its lowest found, in a cell of its own with the whole layer. But Ru(PF3)5* was sought by landing the free molecule, so a lower form may lie behind a barrier. A path may pass through such a form, and the values still count from the given one.", "the_layer_alone_in_rev-vdW-DF2": {"copies_by_their_bonds": {"N to 3 Ru": 9}}, "search": "The learned potential PET-MAD began 18 scans and 40 guesses with the bonds half made, tried tops in 112 further arrangements of the spectators, and refined the lowest. DFT tried 4 of its lowest paths, and a lower one may exist. Moves between sites, of the spectators too, are taken to be faster than the step.", "known_errors": ["Against 15 barriers of small molecules on Ru, Rh, Ir and NiAl, derived from measurements (three are those of functionals that match molecular beams, one of them RPBE), the mean absolute error was 0.41 eV (46% of the mean size) in rev-vdW-DF2, 0.50 (55%) in r²SCAN+rVV10, 0.35 (39%) in optB88-vdW and 0.16 (18%) in RPBE. On average rev-vdW-DF2 put the 7 from the gas 0.56 eV (77%) too low, the 5 splittings on the surface 0.29 eV (31%) too low and the 3 recombinations 0.28 eV (22%) too high. In rev-vdW-DF2, 29 differences between them of over 0.2 eV (0.87 on average) were 58% off, and 86% had the right sign. So rev-vdW-DF2 missed our pass mark (0.2 eV and 25%, with differences under 50% off and 85% right in sign). RPBE met it. Trends between faces are barely tested. No measured case had a halogen, a precursor or a large ligand, or was on Mo or a silicide.", "In all 26 whole reactions that were checked against tabulated enthalpies (of metal halides, carbonyls and RuO₄), all four methods put the way from the gaseous precursor to the film too far uphill, by a mean 1.6 to 1.9 eV a molecule (47% to 57% of the mean size). Their spread doesn't show this error, and how it's shared among the steps is unknown.", "That check is of clean faces. Among spectators only two values were checked, water's binding among O on Ru and CO's barrier to burning among O on Rh (with 0.44 of a layer, against the measured 0.5), and the mean absolute error was 0.18 eV (20% of the mean size) in rev-vdW-DF2, 0.33 (37%) in r²SCAN+rVV10, 0.18 (21%) in optB88-vdW and 0.27 (30%) in RPBE. These are too few for a pass.", "A lower arrangement may exist. A fragment that is no step's reactant has seldom had such a start.", "Of 161 random states and tops on covered faces, a search twice as long from another seed found one lower by over 0.1 eV for 29 (18%), by 1.12 eV at most, and only a higher one for 25. It found one for 1 of the 2 that had none.", "In 14 random cases with no spin in the narrower cells, VASP's r²SCAN+rVV10 gave the saddles' heights over their two ends within 0.008 eV of this program's on average (1.0% of their mean size), and 0.04 eV at worst."], "outcome": "On the lowest proposed path DFT couldn't converge this step's saddle, so the barrier is only an estimate, which may be too high or too low. The top is no stationary point: DFT relaxed it with its reacting coordinates held where PET-MAD's path was highest, and with springs on any other bond within the adsorbate that was about to part. ", "top_above_the_reactants_eV": {"clean": {"rev-vdW-DF2": 0.44, "r²SCAN+rVV10": 0.15, "optB88-vdW": 0.4, "RPBE": 1.64}}, "top_above_the_free_molecule_eV": {"clean": {"rev-vdW-DF2": -0.07, "r²SCAN+rVV10": -0.64, "optB88-vdW": -0.34, "RPBE": 2.06}}, "in_rev-vdW-DF2": {"apart": {"Ru(PF3)5*": "it lies clear of the slab"}, "at_the_top": {"bonds_to_the_slab_Å": "none, and the nearest contact is 3.05 Å", "own_bonds_Å": {"F2–P3": 1.59, "P3–F4": 1.59, "P3–F5": 1.61, "Ru1–P7": 2.18, "F6–P7": 1.6, "P7–F8": 1.59, "P7–F9": 1.6, "Ru1–P11": 2.22, "F10–P11": 1.58, "P11–F12": 1.59, "P11–F13": 1.58, "Ru1–P15": 2.25, "F14–P15": 1.58, "P15–F16": 1.59, "P15–F17": 1.59, "Ru1–P19": 2.23, "F18–P19": 1.59, "P19–F20": 1.58, "P19–F21": 1.58}, "bader_charge_e": -0.51, "bader_charges_e": {"Ru1": -0.08, "F2": -0.79, "P3": 2.31, "F4": -0.79, "F5": -0.81, "F6": -0.81, "P7": 2.29, "F8": -0.79, "F9": -0.8, "F10": -0.79, "P11": 2.34, "F12": -0.8, "F13": -0.79, "F14": -0.79, "P15": 2.3, "F16": -0.8, "F17": -0.8, "F18": -0.81, "P19": 2.31, "F20": -0.79, "F21": -0.8}, "work_function_eV": {"the_layer_alone": 3.68, "with_it": 5.03}, "to_the_nearest_spectators_Å": ["F2–H(l) 2.47", "Ru1–H(l) 2.48", "F6–H(l) 2.51"]}}, "notes": ["On the clean face, the saddle's mode hardly changes the reacting Ru–P distance, so it's mainly another motion, such as a turn, a slide or an approach to the slab.", "In RPBE the reactant lies above the free molecule at this structure, so barriers and rates from that state mean little there."], "run_times": ["a search for a fragment's layers with the learned potential PET-MAD (162 atoms): 2,599 s on 16 vCPUs (AMD EPYC).", "anneals by molecular dynamics, and relaxations with a learned potential, and not DFT (118 atoms): 104 s on one shared H100.", "relaxations with a learned potential, and not DFT (118 atoms): 1 s on one shared H100.", "rev-vdW-DF2 relaxation of a slab in our DFT code, 4 runs (118 atoms): 101 to 317 s each on 16 vCPUs (AMD EPYC, Intel Xeon).", "rev-vdW-DF2 single point on a slab in our DFT code, with a search for lower electronic states, 3 runs (118 atoms): 50 to 2,722 s each on 16 vCPUs (AMD EPYC, Intel Xeon).", "a search for a fragment's poses with the learned potential PET-MAD (121 atoms): 1,424 s on 16 vCPUs (AMD EPYC).", "a search for a step's saddles with the learned potential PET-MAD, 2 runs (121 to 139 atoms): 2,306 to 3,093 s each on 16 vCPUs (AMD EPYC, Intel Xeon).", "a search for a fragment's poses among spectators with the learned potential PET-MAD (139 atoms): 519 s on 16 vCPUs (Intel Xeon).", "rev-vdW-DF2 search for a saddle and its ends in our DFT code, with the learned potential PET-MAD choosing the steps (139 atoms): 8,192 s on 16 vCPUs (AMD EPYC).", "r²SCAN+rVV10 single point on a slab in our DFT code, with a search for lower electronic states, 2 runs (118 to 139 atoms): 401 to 591 s each on 16 vCPUs (AMD EPYC).", "optB88-vdW single point on a slab in our DFT code, with a search for lower electronic states, 2 runs (118 to 139 atoms): 131 to 162 s each on 16 vCPUs (AMD EPYC).", "RPBE single point on a slab in our DFT code, with a search for lower electronic states, 2 runs (118 to 139 atoms): 74 to 129 s each on 16 vCPUs (AMD EPYC).", "a run of our DFT code that needed more memory (139 atoms): 379 s on 16 vCPUs (AMD EPYC).", "rev-vdW-DF2 single point on a slab in our DFT code, with a search for lower electronic states (139 atoms): 716 s on 32 vCPUs (AMD EPYC).", "rev-vdW-DF2 force constants of an adsorbate by finite differences in our DFT code, 4 runs (139 atoms): 1,524 to 2,898 s each on 16 vCPUs (AMD EPYC, Intel Xeon)."]}